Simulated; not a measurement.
{"series": "Guests making the same hops into vacancies of amorphous Ti₄₂Si₈N₅₀, in which only the guest changes", "guest": "Sn", "host": "amorphous Ti₄₂Si₈N₅₀", "what": "One Sn atom on a site of Ti, hopping into a vacancy of that site's element beside it. A real glass needn't diffuse by vacancies, which can close up, above all when it's warm.", "method": "Plane-wave PAW DFT in our DFT code, in neutral cells at the host's own lattice, with a Gaussian smearing of 0.1 eV and no vibrational terms. r²SCAN relaxed the atoms to about 0.025 eV/Å, and ran climbing-image elastic bands to 0.06, at the one k-point (¼, ¼, ¼) and without the program's default test that a top has only one unstable direction. Its energies are single points with a search for lower electronic states, on a shifted 2×2×2 mesh, with a smooth cutoff centred on 510 eV, and are extrapolated to no smearing. PBEsol and RPBE have the same structures, scaled to the host's volume in that functional, with no relaxation or search of their own, so a very low barrier can come out negative. They start from r²SCAN's state, or for a foreign guest from V to Ni afresh, with a moment on it.", "search": "The learned potential PET-MAD-S 1.6 tried 24 random vacancies, each with up to three of its nearest like atoms. 20 stayed open at both ends of a hop with a barrier, and each took its easiest such hop. r²SCAN ran 12 of them for the host's own atom, and these are among those that it confirmed. So they aren't a fair sample of all its sites, and probably favour that atom over a guest. A guest starts from that atom's band. The potential also relaxed three bowed paths for it, and r²SCAN ran the lowest that went another way, if that was about as low. Other neighbours' hops, and the vacancy's way back round the guest, weren't tried.", "definitions": "The substitution energy is that of exchanging a host atom for the guest, with both elements as reservoirs. It and the binding count from any lower state to which the host relaxed once its atom was put back (host_settled_by_eV). A vacancy's formation energy is against its own element too. The binding is positive where the guest makes the vacancy cheaper to form. The barrier is the path's top over its start. The activation over the host's own atom is the guest's barrier, less that atom's on the same hop and less the binding. An element's reference is its crystal, relaxed in each functional: white (β) Sn; hexagonal close-packed Ti. A rate is (kT/h) exp(−barrier/kT), with that prefactor assumed, for a guest that is already at the start. It ignores the hop back, and so is no rate of diffusion. Neighbours lie within 0.45 Å of the sum of the two covalent radii. Charges and volumes are Bader's, and are null where the program warned of unstable basins at or beside the guest, and for Be, whose charges proved erratic. Moments are Hirshfeld's, and in a host that is otherwise no magnet a small one on the cell alone may be an artefact. atoms_near lists those within 3.6 Å of the guest, by their x, y and z from it in Å. band is at the one k-point, and gives each image's distance of the guest from its start in Å, and its energy in eV. Of the other bands, an unfinished one was usually stopped as too high, so its top is no saddle, and one to no well ends under 0.05 eV below its top. band's_warnings are the program's own codes. estimated_change_at_a_relaxed_volume_eV comes from the pressures and the bulk modulus, and isn't included in any value.", "lab_check": "This sort of host hasn't been checked. In metallic glasses, changes between guests in the main method's mean activation over the host's own atom missed those in measured activation energies of diffusion by 105% of their size.", "known_errors": "Sites differ, and one guest's barriers in one host scatter by a median 60% of their mean. A missed path leaves a barrier too high. Twice as many bowed paths from another seed moved 48 barriers by a mean of 0.000 eV (0.0% of their mean size). Going from the one k-point to the mesh moved 1309 barriers of voids and vacancies by a mean of 0.05 eV (5% of their mean size), and a 3×3×3 mesh then moved 16 voids' barriers by a mean of 0.02 eV (1% of their mean size). VASP's r²SCAN, on the same structures, differed from 23 barriers by a mean of 0.005 eV (0.5% of their mean size). The test of a top's order left 13 voids' barriers unchanged, 12 of them in metallic glasses. Three more, in trial cells of nitrides, gave no comparison, as the repeat found a lower start. No larger cell was tried.", "the_host": {"cells": "3 periodic cells with no surface, chosen from four or five for a low energy and no strong Bragg peak, though so small a cell can be partly ordered or demixed. Learned potentials quenched them from the melt (NEP89, under 1 GPa, at about 100 and 400 K/ps; PET-MAD-S 1.6 at about 200 K/ps), with springs to keep hot anions from pairing. The learned PET-MAD-S 1.6 annealed each briefly and kept whichever of 560 or more local disturbances, swaps of unlike atoms among them, lowered it, and r²SCAN relaxed it to about zero stress. Such a glass can still settle further, and a deposited film can be more porous, less pure or crystalline.", "atoms_in_a_cell": {"N": 60, "Si": 10, "Ti": 50}, "in_r²SCAN_without_spin": {"density_g_cm3": 4.37, "one_cell's_rough_bulk_modulus_GPa": 180, "states_at_the_Fermi_level_per_eV_and_atom": 0.34, "mean_Bader_charges_e": {"N": -1.82, "Si": 1.97, "Ti": 1.79}}}, "over_the_hops": {"on_Ti_sites": {"substitution_energy_eV": {"count": 4, "mean": {"r²SCAN": 4.42, "PBEsol": 4.28, "RPBE": 4.22}, "r²SCAN's_range": [2.75, 5.33], "r²SCAN's_standard_error": 0.61, "methods'_agreement_beyond_0.05_eV": {"on_each_member's_sign": {"agree": 4, "disagree": 0}, "on_each_pair's_order": {"agree": 5, "disagree": 0, "too_close_to_tell": 1}}}, "binding_to_the_vacancy_eV": {"count": 4, "mean": {"r²SCAN": 0.55, "PBEsol": 0.56, "RPBE": 0.59}, "r²SCAN's_range": [-0.19, 1.04], "r²SCAN's_standard_error": 0.28, "methods'_agreement_beyond_0.05_eV": {"on_each_member's_sign": {"agree": 4, "disagree": 0}, "on_each_pair's_order": {"agree": 5, "disagree": 1}}}, "barrier_eV": {"count": 4, "mean": {"r²SCAN": 0.56, "PBEsol": 0.48, "RPBE": 0.49}, "r²SCAN's_range": [0.13], "r²SCAN's_standard_error": 0.35, "methods'_agreement_beyond_0.05_eV": {"on_each_member's_sign": {"agree": 3, "disagree": 0, "too_close_to_tell": 1}, "on_each_pair's_order": {"agree": 4, "disagree": 1, "too_close_to_tell": 1}}}, "activation_over_the_host's_own_atom_eV": {"count": 4, "mean": {"r²SCAN": -1.04, "PBEsol": -1.11, "RPBE": -1.04}, "r²SCAN's_range": [-2.06], "r²SCAN's_standard_error": 0.71, "methods'_agreement_beyond_0.05_eV": {"on_each_member's_sign": {"agree": 4, "disagree": 0}, "on_each_pair's_order": {"agree": 6, "disagree": 0}}}}}, "hops": [{"hop": 1, "cell": 1, "between_sites_of": "Ti", "barrier_eV": {"r²SCAN": 0.28, "PBEsol": 0.32, "RPBE": 0.23}, "end_over_start_eV": {"r²SCAN": -0.07, "PBEsol": 0.02, "RPBE": -0.05}, "binding_to_the_vacancy_eV": {"r²SCAN": 0.94, "PBEsol": 1.1, "RPBE": 0.99}, "activation_over_the_host's_own_atom_eV": {"r²SCAN": -2.06, "PBEsol": -2.2, "RPBE": -2.0}, "barrier_of_the_host's_own_atom_eV": {"r²SCAN": 1.4, "PBEsol": 1.41, "RPBE": 1.25}, "vacancy's_formation_energy_with_no_guest_eV": {"r²SCAN": 3.11, "PBEsol": 3.57, "RPBE": 2.77}, "log10_of_the_hop's_rate_per_s": {"100 °C": {"r²SCAN": 9.2, "PBEsol": 8.6, "RPBE": 9.7, "spread": 1.1}, "400 °C": {"r²SCAN": 11.1, "PBEsol": 10.8, "RPBE": 11.4, "spread": 0.6}}, "in_r²SCAN": {"with_no_vacancy": {"distance_from_the_site_Å": 0.2, "neighbours": {"N": {"count": 4, "shortest_Å": 2.04, "mean_Å": 2.1}, "Si": {"count": 2, "shortest_Å": 2.94, "mean_Å": 2.95}, "Ti": {"count": 5, "shortest_Å": 2.9, "mean_Å": 3.02}}, "charge_e": 1.9, "volume_Å³": 12.5, "moment_μB": 0.0, "cell's_moment_μB": 0.8}, "at_the_start": {"neighbours": {"N": {"count": 4, "shortest_Å": 2.13, "mean_Å": 2.21}, "Ti": {"count": 5, "shortest_Å": 2.76, "mean_Å": 3.21}}, "charge_e": 1.46, "volume_Å³": 16.1, "moment_μB": 0.0, "cell's_moment_μB": 0.4}, "at_the_top": {"neighbours": {"N": {"count": 3, "shortest_Å": 2.04, "mean_Å": 2.15}, "Ti": {"count": 5, "shortest_Å": 2.62, "mean_Å": 3.2}}, "charge_e": 1.39, "volume_Å³": 16.7, "moment_μB": 0.0, "cell's_moment_μB": 0.8, "atoms_near": "N 1.78 -0.64 -0.76; N -1.56 -1.40 -0.41; N 0.43 2.16 0.55; Ti -1.30 0.44 2.24; N -0.50 -1.44 2.46; N -0.88 0.67 -2.71; N -2.41 1.77 0.98; Si -1.13 2.91 0.67; N 2.34 -0.45 2.20; Ti 1.31 -2.30 -1.88; Ti 3.27 -0.07 0.40; Si 1.60 2.93 -0.40; Ti 2.47 0.55 -2.26; Ti 1.60 1.92 2.35; N -0.11 1.64 3.05; N 1.69 2.32 -2.01; Ti -3.25 -0.96 -1.10; Ti -2.25 -2.23 1.64"}, "moving_most_across_the_top": "the guest", "at_the_end": {"neighbours": {"N": {"count": 4, "shortest_Å": 2.09, "mean_Å": 2.22}, "Si": {"count": 1, "shortest_Å": 2.85, "mean_Å": 2.85}, "Ti": {"count": 8, "shortest_Å": 2.83, "mean_Å": 3.04}}, "charge_e": 1.18, "volume_Å³": 15.9, "moment_μB": 0.0, "cell's_moment_μB": 0.6}, "jump_Å": 2.1, "neighbours_left_behind": 5, "other_atoms_that_moved_over_1_Å": [], "band": [[0.0, 0.0], [0.6, 0.3], [1.0, 0.23], [1.4, 0.24], [1.8, 0.13], [2.0, -0.04], [2.1, -0.11]], "moved_with_spin": false, "rise_in_the_cell's_pressure_from_start_to_top_GPa": 0.25, "estimated_change_at_a_relaxed_volume_eV": {"barrier": -0.01}}}, {"hop": 2, "cell": 1, "between_sites_of": "Ti", "doubts": ["Some of these results are doubtful; see the notes after them."], "barrier_eV": {"r²SCAN": 0.24, "PBEsol": 0.04, "RPBE": 0.04}, "end_over_start_eV": {"r²SCAN": -0.32, "PBEsol": -0.57, "RPBE": -0.42}, "substitution_energy_eV": {"r²SCAN": 4.31, "PBEsol": 4.2, "RPBE": 4.23}, "binding_to_the_vacancy_eV": {"r²SCAN": 0.43, "PBEsol": 0.33, "RPBE": 0.48}, "activation_over_the_host's_own_atom_eV": {"r²SCAN": -1.36, "PBEsol": -1.44, "RPBE": -1.46}, "barrier_of_the_host's_own_atom_eV": {"r²SCAN": 1.17, "PBEsol": 1.16, "RPBE": 1.02}, "log10_of_the_hop's_rate_per_s": {"100 °C": {"r²SCAN": 9.6, "PBEsol": 12.3, "RPBE": 12.4, "spread": 2.8}, "400 °C": {"r²SCAN": 11.3, "PBEsol": 12.8, "RPBE": 12.9, "spread": 1.6}}, "in_r²SCAN": {"with_no_vacancy": {"distance_from_the_site_Å": 0.7, "neighbours": {"N": {"count": 2, "shortest_Å": 2.09, "mean_Å": 2.11}, "Ti": {"count": 8, "shortest_Å": 2.61, "mean_Å": 2.91}}, "charge_e": 0.47, "volume_Å³": 20.0, "moment_μB": 0.0}, "at_the_start": {"neighbours": {"N": {"count": 3, "shortest_Å": 2.01, "mean_Å": 2.06}, "Si": {"count": 1, "shortest_Å": 2.66, "mean_Å": 2.66}, "Ti": {"count": 5, "shortest_Å": 2.63, "mean_Å": 3.02}}, "charge_e": 1.31, "volume_Å³": 16.1, "moment_μB": 0.0}, "at_the_top": {"neighbours": {"N": {"count": 2, "shortest_Å": 1.98, "mean_Å": 2.04}, "Si": {"count": 1, "shortest_Å": 2.77, "mean_Å": 2.77}, "Ti": {"count": 6, "shortest_Å": 2.57, "mean_Å": 3.16}}, "charge_e": 1.02, "volume_Å³": 19.0, "moment_μB": 0.0}, "moving_most_across_the_top": "the guest", "at_the_end": {"neighbours": {"N": {"count": 3, "shortest_Å": 2.08, "mean_Å": 2.17}, "Si": {"count": 1, "shortest_Å": 2.67, "mean_Å": 2.67}, "Ti": {"count": 10, "shortest_Å": 2.72, "mean_Å": 3.17}}, "charge_e": 1.2, "volume_Å³": 15.8, "moment_μB": 0.0}, "jump_Å": 1.6, "neighbours_left_behind": 3, "other_atoms_that_moved_over_1_Å": [], "band": [[0.0, 0.0], [0.1, 0.08], [0.1, 0.01], [0.2, 0.12], [0.6, 0.22], [1.1, 0.12], [1.5, -0.19], [1.6, -0.29], [1.6, -0.31], [1.6, -0.39]], "moved_with_spin": false, "rise_in_the_cell's_pressure_from_start_to_top_GPa": 0.47, "estimated_change_at_a_relaxed_volume_eV": {"barrier": -0.03}}, "notes_on_the_results": {"doubts": ["At the start, a host atom lies over 1 Å from its place in the hop of the host's own atom."]}}, {"hop": 3, "cell": 2, "between_sites_of": "Ti", "doubts": ["Some of these results are doubtful; see the notes after them."], "barrier_eV": {"r²SCAN": 0.13, "PBEsol": 0.07, "RPBE": 0.17}, "end_over_start_eV": {"r²SCAN": -0.22, "PBEsol": -0.25, "RPBE": -0.2}, "substitution_energy_eV": {"r²SCAN": 5.33, "PBEsol": 5.12, "RPBE": 5.13}, "binding_to_the_vacancy_eV": {"r²SCAN": 1.04, "PBEsol": 1.04, "RPBE": 1.08}, "activation_over_the_host's_own_atom_eV": {"r²SCAN": -1.78, "PBEsol": -1.85, "RPBE": -1.73}, "barrier_of_the_host's_own_atom_eV": {"r²SCAN": 0.87, "PBEsol": 0.89, "RPBE": 0.82}, "vacancy's_formation_energy_with_no_guest_eV": {"r²SCAN": 3.94, "PBEsol": 4.28, "RPBE": 3.41}, "log10_of_the_hop's_rate_per_s": {"100 °C": {"r²SCAN": 11.1, "PBEsol": 11.9, "RPBE": 10.6, "spread": 1.3}, "400 °C": {"r²SCAN": 12.2, "PBEsol": 12.6, "RPBE": 11.9, "spread": 0.7}}, "in_r²SCAN": {"with_no_vacancy": {"distance_from_the_site_Å": 0.3, "neighbours": {"N": {"count": 6, "shortest_Å": 2.11, "mean_Å": 2.22}, "Ti": {"count": 8, "shortest_Å": 2.73, "mean_Å": 3.1}}, "charge_e": 2.04, "volume_Å³": 11.6, "moment_μB": 0.0}, "at_the_start": {"neighbours": {"N": {"count": 3, "shortest_Å": 2.1, "mean_Å": 2.24}, "Ti": {"count": 7, "shortest_Å": 3.01, "mean_Å": 3.15}}, "charge_e": 1.14, "volume_Å³": 20.0, "moment_μB": 0.0, "atoms_near": "N 0.78 -0.42 1.91; N -2.15 -0.38 0.00; N -0.80 1.66 1.62; N 1.96 1.84 0.45; Ti 2.46 0.29 1.72; Ti 0.38 2.94 0.71; Ti 2.70 0.95 -1.13; N -0.01 2.85 -1.18; Ti -0.86 -1.16 -2.79; N 3.15 -0.64 0.03; Ti -0.61 0.36 3.16; N 0.80 -1.97 -2.47; Ti -2.34 -2.27 -0.29; N -0.76 -3.18 0.41; Ti -2.74 1.19 1.39; N -1.63 0.70 -2.93; Ti -3.06 0.61 -1.46"}, "at_the_top": {"neighbours": {"N": {"count": 3, "shortest_Å": 2.04, "mean_Å": 2.18}, "Ti": {"count": 6, "shortest_Å": 2.99, "mean_Å": 3.14}}, "charge_e": 1.14, "volume_Å³": 20.2, "moment_μB": 0.0, "atoms_near": "N 0.53 0.55 1.89; N -2.11 0.45 -0.43; N -0.92 -2.09 0.38; N 2.94 0.36 0.03; Ti -2.63 -1.37 -0.41; Ti 2.23 -0.86 -1.89; Ti 2.21 1.32 1.67; Ti -1.13 -0.27 -2.85; N 0.52 -1.16 -2.87; Ti 0.09 -2.76 -1.81; N -1.09 2.66 1.65; N 1.72 2.81 0.36; N 1.89 -2.59 -0.88; Ti 2.48 1.90 -1.18; Ti -0.89 1.34 3.11; Si -1.75 -2.30 1.98"}, "moving_most_across_the_top": "N, 2.2 Å from the guest", "at_the_end": {"neighbours": {"N": {"count": 4, "shortest_Å": 2.01, "mean_Å": 2.1}, "Ti": {"count": 5, "shortest_Å": 2.98, "mean_Å": 3.11}}, "charge_e": 2.09, "volume_Å³": 12.5, "moment_μB": 0.0, "cell's_moment_μB": 0.6}, "jump_Å": 2.33, "neighbours_left_behind": 7, "other_atoms_that_moved_over_1_Å": ["N 1.1"], "band": [[0.0, 0.0], [0.6, 0.05], [1.0, 0.15], [1.1, 0.04], [1.4, 0.04], [2.0, -0.02], [2.3, -0.04], [2.4, 0.0], [2.3, -0.16]], "moved_with_spin": false, "rise_in_the_cell's_pressure_from_start_to_top_GPa": -0.31, "estimated_change_at_a_relaxed_volume_eV": {"barrier": 0.0}}, "notes_on_the_results": {"doubts": ["At the start, a host atom lies over 1 Å from its place in the hop of the host's own atom."]}}, {"hop": 4, "cell": 3, "between_sites_of": "Ti", "doubts": ["Some of these results are doubtful; see the notes after them."], "barrier_eV": {"PBEsol": 1.49, "RPBE": 1.53}, "end_over_start_eV": {"r²SCAN": 0.0, "PBEsol": -0.03, "RPBE": 0.14}, "substitution_energy_eV": {"r²SCAN": 2.75, "PBEsol": 2.61, "RPBE": 2.47}, "binding_to_the_vacancy_eV": {"r²SCAN": -0.19, "PBEsol": -0.24, "RPBE": -0.18}, "activation_over_the_host's_own_atom_eV": {"PBEsol": 1.04, "RPBE": 1.03}, "barrier_of_the_host's_own_atom_eV": {"r²SCAN": 0.74, "PBEsol": 0.69, "RPBE": 0.67}, "vacancy's_formation_energy_with_no_guest_eV": {"r²SCAN": 3.92, "PBEsol": 4.15, "RPBE": 3.42}, "log10_of_the_hop's_rate_per_s": {"100 °C": {"r²SCAN": -8.6, "PBEsol": -7.3, "RPBE": -7.7, "spread": 1.3}, "400 °C": {"r²SCAN": 1.2, "PBEsol": 2.0, "RPBE": 1.7, "spread": 0.8}}, "in_r²SCAN": {"with_no_vacancy": {"distance_from_the_site_Å": 0.7, "neighbours": {"N": {"count": 2, "shortest_Å": 2.14, "mean_Å": 2.16}, "Si": {"count": 1, "shortest_Å": 2.9, "mean_Å": 2.9}, "Ti": {"count": 4, "shortest_Å": 3.1, "mean_Å": 3.25}}, "charge_e": 0.77, "volume_Å³": 20.9, "moment_μB": 0.0}, "at_the_start": {"neighbours": {"N": {"count": 2, "shortest_Å": 2.06, "mean_Å": 2.11}, "Ti": {"count": 3, "shortest_Å": 3.15, "mean_Å": 3.27}}, "charge_e": 1.02, "volume_Å³": 20.2, "moment_μB": 0.0}, "at_the_top": {"neighbours": {"N": {"count": 3, "shortest_Å": 1.98, "mean_Å": 2.08}, "Ti": {"count": 3, "shortest_Å": 2.99, "mean_Å": 3.1}}, "charge_e": 1.71, "volume_Å³": 18.8, "moment_μB": 0.0, "atoms_near": "N 0.85 -1.39 -1.12; N -0.41 1.26 1.58; N -2.07 -0.56 0.44; N 1.47 2.11 -0.35; N -1.79 -0.20 -2.37; Si -2.57 -1.02 -1.12; Ti -0.41 2.93 0.44; Ti -2.41 1.19 1.38; N -0.68 -1.77 2.68; Ti 2.85 -1.49 -0.75; Si 0.59 -2.86 -1.93"}, "moving_most_across_the_top": "the guest", "at_the_end": {"neighbours": {"N": {"count": 4, "shortest_Å": 2.13, "mean_Å": 2.19}, "Ti": {"count": 5, "shortest_Å": 3.02, "mean_Å": 3.26}}, "charge_e": 1.47, "volume_Å³": 18.5, "moment_μB": 0.0}, "jump_Å": 2.99, "neighbours_left_behind": 3, "other_atoms_that_moved_over_1_Å": [], "band": [[0.0, 0.0], [0.3, 0.09], [0.6, 0.33], [0.9, 0.57], [1.2, 0.85], [1.5, 1.23], [1.9], [2.2, 1.09], [2.6, 0.34], [2.9, -0.03], [3.0, -0.06]], "moved_with_spin": false, "rise_in_the_cell's_pressure_from_start_to_top_GPa": 0.05, "estimated_change_at_a_relaxed_volume_eV": {"barrier": 0.0}}, "notes_on_the_results": {"doubts": ["For the host's own atom: The motion across the top is chiefly that of other atoms, so the barrier of the hopping atom's own step may differ."]}}], "run_times": ["r²SCAN relaxations and elastic bands in our DFT code, for a hop into a vacancy, 4 runs (119 atoms): 31 to 42 s each on one H200.", "searches for lower electronic states, and single points in r²SCAN, PBEsol and RPBE, in our DFT code, 6 runs (119 to 120 atoms): 40 to 140 s each on one H200.", "a search for paths on the learned potential PET-MAD-S 1.6, 4 runs (119 atoms): 646 to 730 s each on 4 vCPUs (AMD EPYC).", "r²SCAN relaxations and elastic bands in our DFT code, for a hop into a vacancy, 4 runs (119 atoms): 35 to 50 s each on one H100.", "searches for lower electronic states, and single points in r²SCAN, PBEsol and RPBE, in our DFT code, 9 runs (119 to 120 atoms): 34 to 180 s each on one H100.", "r²SCAN relaxations in our DFT code, of a guest on the host's site, 4 runs (120 atoms): 222 to 1,063 s each on 8 vCPUs (Intel Xeon).", "r²SCAN relaxation of an element's crystal in our DFT code, 2 runs (2 atoms): 12 to 33 s each on 8 vCPUs (AMD EPYC).", "PBEsol relaxation of an element's crystal in our DFT code, 2 runs (2 atoms): 8 to 26 s each on 8 vCPUs (AMD EPYC).", "RPBE relaxation of an element's crystal in our DFT code, 2 runs (2 atoms): 8 to 28 s each on 8 vCPUs (AMD EPYC)."]}